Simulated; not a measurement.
{"formula": "Nb2Cr3Ga", "space_group": "R-3m", "property": "Bader charges", "method": {"name": "r²SCAN, with Bader's analysis of the density", "program": "our DFT code", "known_error": "In our tests on over 100 crystals, our DFT code's and VASP's mean charges of an element differed by 0.01 e in the median, and by about 0.3 e at most, in perchlorates, where our DFT code's match a calculation with all the electrons."}, "notes": ["A Bader charge is not an oxidation state: in a salt it's usually smaller, and in an alloy it also counts how the atoms share the space.", "Our own script averages the atoms' charges, and gives any maximum of the density on a bond between two like atoms of a non-metal or metalloid to those atoms.", "Electrons between the atoms, as in an electride, count as an atom's unless the density has a maximum there.", "The remaining notes are on the crystal's structure and ground state.", "r²SCAN puts the magnetic metals Cr, Fe and Co too low in energy beside many of their compounds, so one that has been made can seem unstable, most of all where that element is among its competing phases."], "structure": {"cell": {"a": 4.81, "c": 12.59}, "sites": [["Nb", "6c", 0, 0, 0.3777], ["Cr", "9d", 0.5, 0, 0.5], ["Ga", "3a", 0, 0, 0]], "relaxed_in": "r²SCAN", "starting_structure": "a calculated one from the Alexandria database"}, "values": {"mean_charges_e": {"Nb": 0.7, "Cr": -0.21, "Ga": -0.77}, "mean_basin_volumes_Å3": {"Nb": 15.3, "Cr": 12.9, "Ga": 14.8}}, "ground_state": {"method": "r²SCAN", "program": "our DFT code", "energy_above_hull_meV_per_atom": 149, "magnetic_order": "none"}, "run_times": {"this_property": ["Our DFT code, r²SCAN single point with Bader charges (6 atoms, 10×10×10 k-mesh): 21 s on 4 vCPUs (AMD EPYC)."]}}